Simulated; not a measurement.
{"formula": "TiAgAu2", "space_group": "P4/mmm", "property": "electric field gradients and quadrupole couplings", "method": {"name": "r²SCAN", "program": "dft", "known_error": "These runs use the DFT code's usual PAW data, as the ground state did."}, "notes": ["The gradients are for atoms at rest. Vzz is the tensor's principal value of largest size. A coupling is the size of eQVzz/h, for the isotope's tabulated quadrupole moment Q (Stone, IAEA, INDC(NDS)-0833, 2021).", "Spin–orbit coupling is left out, which can move the gradients at and beside Au. In our tests it moved some heavy elements' by next to nothing, and Bi's in Bi₂Se₃ by over half.", "The gradients are those of the magnetic state, whose order, uneven filling of the orbitals or slight distortion can give a site a gradient or an asymmetry that the structure's symmetry forbids. Where it makes a site's atoms differ, the largest is given. An NQR line leaves out the hyperfine field of that order, which would split it.", "The remaining notes are on the crystal's structure and ground state.", "r²SCAN can give a metal moments that are too large, or that the real one lacks, and can choose the wrong order."], "caution": "Some of these results are doubtful; see the notes after them.", "structure": {"cell": {"a": 2.993, "c": 7.688}, "sites": [["Ti", "1a", 0, 0, 0], ["Ag", "1b", 0, 0, 0.5], ["Au", "2h", 0.5, 0.5, 0.238]], "relaxed_in": "r²SCAN", "starting_structure": "a calculated one from the Alexandria database"}, "values": {"sites": {"Ti": {"Vzz_1e21_V_per_m2": 2.08, "asymmetry": 0.0, "isotope": "49Ti", "quadrupole_coupling_size_MHz": 12.4, "highest_NQR_line_MHz": 2.66}, "Ag": {"Vzz_1e21_V_per_m2": 0.93, "asymmetry": 0.0}, "Au": {"Vzz_1e21_V_per_m2": -3.89, "asymmetry": 0.0, "Vzz_axis": "along c", "isotope": "197Au", "quadrupole_coupling_size_MHz": 51.4, "highest_NQR_line_MHz": 25.7}}}, "ground_state": {"method": "r²SCAN", "program": "dft", "energy_above_hull_meV_per_atom": 68, "magnetic_order": "ferromagnetic", "kind_of_order_is_decided_in_this_method": false}, "notes_on_the_results": {"notes": ["By Löwdin's projections in the DFT code, Au's d orbitals hold 9.66 electrons, and dxy + dx²−y² − (dxz + dyz)/2 − dz² is +0.01, with z along the axis of Vzz. These counts move charge from anions to cations, so they compare only between sites with like neighbours, and to about 0.03 electron. A positive imbalance makes Vzz more positive, but uneven p orbitals, which aren't counted, often outweigh it.", "The gradient at Au is less sure than the known error says. Those of linear gold(I) were 11 to 38% too small, and those of square-planar gold(III) up to 1.9 mm/s off, most of all where the measured one is near zero.", "At Ti and Ag, a coarser mesh of k-points may change the gradient by up to a quarter, or by 0.04 × 10²¹ V/m² where it is small.", "The remaining notes are on the crystal's structure and ground state.", "The magnetic order is undecided, since the lowest states are too close to rank with confidence."]}, "run_times": {"this_property": ["r²SCAN single point with electric field gradients (4 atoms, 14,580 k-points, spin-polarised): 66 s on 16 vCPUs (Intel Xeon).", "r²SCAN single point with electric field gradients on a coarser k-mesh as a check (4 atoms, 5,488 k-points, spin-polarised): 92 s on 4 vCPUs (Intel Xeon).", "r²SCAN single point (4 atoms, 3,456 k-points, spin-polarised): 96 s on 4 vCPUs (Intel Xeon).", "Together these used 30 vCPU-minutes."]}}